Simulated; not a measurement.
{"formula": "Ca3NiPd8", "space_group": "R-3m", "property": "electric field gradients and quadrupole couplings", "method": {"name": "r²SCAN", "program": "our DFT code", "known_error": "In our tests on 74 crystals, none a known magnet or with a U, 83 quadrupole couplings lay typically 10% from the measured ones, but small ones can be far off, and in four salts with nearly degenerate d orbitals Fe's Mössbauer splittings were mostly 1.6 to 3 times too large."}, "notes": ["The gradients are for atoms at rest. Vzz is the tensor's principal value of largest size. A coupling is the size of eQVzz/h, for the isotope's tabulated quadrupole moment Q (Stone, IAEA, INDC(NDS)-0833, 2021). A site's number counts its element's sites in the structure's order.", "The gradient at Ni is less sure than the known error says. In our repeats of gradients over 0.3 × 10²¹ V/m² that passed our other checks, our DFT code's and VASP's sizes differed by over a quarter at 17 of 48 sites of Ni and 12 of 44 of Ir, against 4% of all others.", "The gradients are those of the magnetic state, whose order, uneven filling of the orbitals or slight distortion can give a site a gradient or an asymmetry that the structure's symmetry forbids. Where it makes a site's atoms differ, the largest is given. An NQR line leaves out the hyperfine field of that order, which would split it.", "The remaining notes are on the crystal's structure and ground state.", "r²SCAN can give a metal moments that are too large, or that the real one lacks, and can choose the wrong order."], "caution": "Some of these results are doubtful; see the notes after them.", "values": {"sites": {"Ca1": {"Vzz_1e21_V_per_m2": 3.05, "asymmetry": 0.0, "Vzz_axis": "along c", "isotope": "43Ca", "quadrupole_coupling_size_MHz": 3.01, "highest_NQR_line_MHz": 0.644}, "Ca2": {"Vzz_1e21_V_per_m2": 0.27, "asymmetry": 0.0, "Vzz_axis": "along c", "isotope": "43Ca", "quadrupole_coupling_size_MHz": 0.263, "highest_NQR_line_MHz": 0.056}, "Ni": {"Vzz_1e21_V_per_m2": -0.21, "asymmetry": 0.0, "isotope": "61Ni", "quadrupole_coupling_size_MHz": 0.835, "highest_NQR_line_MHz": 0.417}, "Pd1": {"Vzz_1e21_V_per_m2": -4.08, "asymmetry": 0.0, "isotope": "105Pd", "quadrupole_coupling_size_MHz": 65.1, "highest_NQR_line_MHz": 19.5}, "Pd2": {"Vzz_1e21_V_per_m2": -7.22, "asymmetry": 0.4, "isotope": "105Pd", "quadrupole_coupling_size_MHz": 115, "highest_NQR_line_MHz": 33.6}}}, "structure": {"cell": {"a": 5.359, "c": 25.844}, "sites": [["Ca", "3a", 0, 0, 0], ["Ca", "6c", 0, 0, 0.1405], ["Ni", "3b", 0, 0, 0.5], ["Pd", "6c", 0, 0, 0.3327], ["Pd", "18h", 0.1665, 0.8335, 0.2457]], "relaxed_in": "r²SCAN", "starting_structure": "a calculated one from the Open Quantum Materials Database"}, "ground_state": {"method": "r²SCAN", "program": "our DFT code", "energy_above_hull_meV_per_atom": 28, "magnetic_order": "antiferromagnetic"}, "notes_on_the_results": {"notes": ["The gradient at Pd1 and Pd2 is what is left of large parts that cancel. In our repeats of gradients over 0.3 × 10²¹ V/m² that passed our other checks, our DFT code's and VASP's sizes differed by over a quarter at 3 of 36 sites of Pd and 12 of 55 of Pt.", "At Ni, Pd1 and Pd2, a coarser mesh of k-points may change the gradient by up to a quarter, or by 0.04 × 10²¹ V/m² where it is small."]}, "run_times": {"this_property": ["Our DFT code, r²SCAN single point with electric field gradients, 2 runs (24 atoms, spin-polarised): 87 s (432 k-points) and 90 s (256 k-points) on 16 vCPUs (AMD EPYC)."]}}